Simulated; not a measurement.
{"formula": "Y4IrSi3", "space_group": "Pmm2", "property": "Bader charges", "method": {"name": "r²SCAN, with Bader's analysis of the density", "program": "our DFT code", "known_error": "In our tests on over 100 crystals, our DFT code's and VASP's mean charges of an element differed by 0.01 e in the median, and by about 0.3 e at most, in perchlorates, where our DFT code's match a calculation with all the electrons."}, "notes": ["Sites are numbered by element in the order of the structure's list, and are given only where an element's atoms differ by 0.05 e or more.", "A Bader charge is not an oxidation state: in a salt it's usually smaller, and in an alloy it also counts how the atoms share the space.", "Our own script averages the atoms' charges, and gives any maximum of the density on a bond between two like atoms of a non-metal or metalloid to those atoms.", "Electrons between the atoms, as in an electride, count as an atom's unless the density has a maximum there.", "The values leave out spin–orbit coupling."], "caution": "The crystal's structure or ground state is in some doubt; see the notes after the results.", "values": {"mean_charges_e": {"Y": 1.57, "Ir": -2.37, "Si": -1.31}, "charges_of_unlike_sites_e": {"Y1": 1.58, "Y2": 1.57, "Y3": 1.5, "Y4": 1.64, "Si1": -1.48, "Si2": -1.01, "Si3": -1.43}, "mean_basin_volumes_Å3": {"Y": 16.6, "Ir": 31.6, "Si": 25.8}}, "structure": {"cell": {"a": 3.844, "b": 4.257, "c": 10.714}, "sites": [["Y", "1a", 0, 0, 0], ["Y", "1b", 0, 0.5, 0.4989], ["Y", "1c", 0.5, 0, 0.714], ["Y", "1d", 0.5, 0.5, 0.2189], ["Ir", "1a", 0, 0, 0.2824], ["Si", "1b", 0, 0.5, 0.7822], ["Si", "1c", 0.5, 0, 0.4262], ["Si", "1d", 0.5, 0.5, 0.925]], "relaxed_in": "r²SCAN", "starting_structure": "a calculated one from the Alexandria database"}, "ground_state": {"method": "r²SCAN", "program": "our DFT code", "energy_above_hull_meV_per_atom": 43, "magnetic_order": "ferromagnetic", "kind_of_order_is_decided_in_this_method": false}, "notes_on_the_results": {"notes": ["The remaining notes are on the crystal's structure and ground state.", "The magnetic order is undecided, since the lowest states are too close to rank with confidence. DFT often gives a metal weak moments that the real one lacks, so this one's may not be real."]}, "run_times": {"this_property": ["Our DFT code, r²SCAN single point with Bader charges (8 atoms, 528 k-points, spin-polarised): 37 s on 16 vCPUs (AMD EPYC)."]}}